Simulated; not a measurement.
{"formula": "MgRuNbO6", "space_group": "P4_2nm", "property": "altermagnetism and spin splitting", "method": {"name": "r²SCAN", "program": "dft", "known_error": "Its classing of a given order agreed with a second analysis for all 137 antiferromagnets in our tests, so it is as sure as the calculated order and structure."}, "notes": ["The remaining notes are on the crystal's structure and ground state.", "r²SCAN can choose the wrong magnetic order, or give one to a crystal that really has none."], "caution": "The crystal's structure or ground state is in some doubt; see the notes after the results.", "structure": {"cell": {"a": 4.684, "c": 9.078}, "sites": [["Mg", "2a", 0, 0, 0], ["Ru", "2a", 0, 0, 0.3308], ["Nb", "2a", 0, 0, 0.6688], ["O", "4c", 0.1883, 0.1883, 0.4953], ["O", "4c", 0.1985, 0.1985, 0.1753], ["O", "4c", 0.2051, 0.2051, 0.823]], "relaxed_in": "r²SCAN", "starting_structure": "a calculated one from the Alexandria database"}, "values": {"is_altermagnet": false, "largest_spin_moment_within_a_sphere_μB": 1.52, "best_other_order_less_best_altermagnet_meV_per_magnetic_atom": -40}, "ground_state": {"method": "r²SCAN", "program": "dft", "energy_above_hull_meV_per_atom": 44, "magnetic_order": "antiferromagnetic"}, "notes_on_the_results": {"notes": ["In the calculated order, spins are opposed in all of the Ru–Ru pairs at 4.68 Å and in half at 5.62 Å. The real crystal's pattern can be another.", "It isn't an altermagnet, since a translation takes one spin's atoms to the other's, which makes the two spins' bands the same at every k-point. Of the orders that were searched, the best altermagnet lies 40 meV per Ru higher. That compares the best order of each sort on the structure and k-points of the search's rougher runs, and so leaves out what each gains by relaxing.", "The remaining notes are on the crystal's structure and ground state.", "Without a U, the gap in r²SCAN of a compound with moments on an open d shell can be several times too narrow.", "The ground state leaves out spin–orbit coupling, which is strong on Ru, and can change or remove the moments, and with them the order and any gap."]}}